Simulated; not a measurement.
{"formula": "RbCeMnO4", "space_group": "Imma", "property": "magnetic ground state among collinear orders", "method": {"name": "r²SCAN+U (U = 1 eV on Ce and 1.7 eV on Mn)", "program": "dft", "known_error": "On oxides and halides with a U in our tests, it told rightly whether a magnet has a net moment or is an antiferromagnet in 158 of 184, missed measured ordered moments by 0.3 μB on average, and gave an order to 10 of 11 that really have none."}, "notes": ["The moments are spins alone, and a site's is that within a sphere whose radius is about 0.4 of its atom's shortest bond.", "A label such as O2 counts that element's sites, in the structure's order.", "In our tests on oxides, the gap in r²SCAN with a U missed measured ones by 0.5 eV on average, and was about as often too wide as too narrow."], "caution": "Some of these results are doubtful; see the notes after them.", "structure": {"cell": {"a": 6.802, "b": 7.547, "c": 8.73}, "sites": [["Rb", "4e", 0, 0.25, 0.6389], ["Ce", "4a", 0, 0, 0], ["Mn", "4c", 0.25, 0.25, 0.25], ["O", "8h", 0, 0.0671, 0.2404], ["O", "8i", 0.2033, 0.25, 0.0321]], "relaxed_in": "r²SCAN+U (U = 1 eV on Ce and 1.7 eV on Mn)", "starting_structure": "a calculated one from the Alexandria database"}, "values": {"magnetic_order": "ferromagnetic", "kind_of_order_is_decided_in_this_method": false, "net_moment_μB_per_formula_unit": 4.0, "magnetisation_T": 0.42, "site_moments_μB": {"Ce": 0.07, "Mn": 3.4, "O2": -0.04}, "list_of_orders": [{"order": "parallel spins", "energy_meV_per_magnetic_atom": 0}, {"order": "spins opposed in none of the Mn–Mn pairs at 3.40 Å and half at 5.77 Å", "energy_meV_per_magnetic_atom": 0.8}, {"order": "spins opposed in none of the Mn–Mn pairs at 3.40 Å and all at 5.77 Å", "energy_meV_per_magnetic_atom": 1.5}, {"order": "spins opposed in half of the Mn–Mn pairs at 3.40 Å and half at 5.77 Å", "energy_meV_per_magnetic_atom": 11.8}, {"order": "spins opposed in all of the Mn–Mn pairs at 3.40 Å and all at 5.77 Å", "energy_meV_per_magnetic_atom": 25}]}, "ground_state": {"method": "r²SCAN+U", "program": "dft", "energy_above_hull_meV_per_atom": 264}, "notes_on_the_results": {"notes": ["By their coarse meshes of k-points, the list's energies can be several meV off.", "The magnetic order is undecided, since the lowest states are too close to rank with confidence. One of them has opposed spins and no net moment, and the values are for another.", "This is the lowest state found from ten collinear starts. The list's distances and energies, per Mn, are from rougher runs with fewer k-points, on the structure relaxed from parallel spins. With the full k-points, and relaxed only where that promised a gain, the best other state lies 0.8 meV per Mn higher. The gap depends on the order: in r²SCAN+U and on the same k-points, another state, with opposed spins and no net moment, has a gap that is 0.10 eV wider. In the rougher runs, an opposed order at +1.5 meV per Mn has a gap in r²SCAN+U that is 0.20 eV wider than parallel spins'. The list leaves out further states, from +12.5 up.", "The electrons with a U may settle in several states, and this is the lowest that a search found in this cell."]}}